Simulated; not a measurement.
{"formula": "LuFeO3", "space_group": "Pnma", "property": "each d shell's own U and V, and the gap and moments with them", "method": {"name": "linear response for U and V, starting from the crystal as relaxed in r²SCAN+U (U = 2.5 eV on Fe)", "program": "dft", "settings": {"element": "Fe"}, "run_in": "PBEsol+U+V", "as_run": ["The DFT code calculated U and V by linear response in PBEsol, in the ground state's magnetic order and with no atom moved, and repeated that until they were self-consistent."], "by_quantity": ["band gap, spin moment of Fe: PBEsol with its own U and V"], "in_general": "U, the repulsion within a d shell, and V, that with the ligands' p shells, come from their occupations' response to shifted levels, self-consistently in PBEsol, on the ground state's structure and magnetic order. A U belongs to its functional and orbitals, here the 2+ ions'. Gaps missed measured ones by 0.7 eV on average. A 3d oxide's valence top can be falsely O p, as in LiCoO₂. The DFT code calculates the states, their responses and each U and V. Our own scripts take means, gaps and orbitals' shares from its outputs, and the middle of any V that it gives only as a range.", "caveats": ["U and V are calculated, but the orbitals on which they act were chosen here partly for giving gaps nearer to some measured ones, perhaps including this crystal's."]}, "notes": ["The DFT code calculated U and V by linear response in PBEsol, in the ground state's magnetic order and with no atom moved, and repeated that until they were self-consistent."], "values": {"mean_U_by_linear_response_in_eV": 6.06, "mean_V_to_the_ligands_by_linear_response_in_eV": 0.86, "band_gap_by_PBEsol+U+V_in_eV": 3.19, "largest_moment_of_an_atom_by_PBEsol+U+V_in_μB": 3.88, "d_share_of_the_valence-band_top_by_PBEsol+U+V_in_%": 13}, "structure": {"cell": {"a": 5.553, "b": 7.588, "c": 5.204}, "sites": [["Lu", "4c", 0.0717, 0.25, 0.478], ["Fe", "4a", 0, 0, 0], ["O", "4c", 0.4519, 0.25, 0.6244], ["O", "8d", 0.1933, 0.5633, 0.6896]], "relaxed_in": "r²SCAN+U (U = 2.5 eV on Fe)", "starting_structure": "a measured one from the Crystallography Open Database"}, "notes_on_the_results": {"notes": ["U: Fe 6.06 eV. V: Fe–O 0.85 eV at 2.00 Å and 0.84 to 0.89 eV at 2.03 Å.", "Raising the d levels of one Fe atom drives electrons out of its shell at 0.193 per eV with the potential held, and at 0.0928 once the other electrons have responded. U is roughly the difference of those two rates' reciprocals.", "Occupations of the natural d orbitals, out of 1: Fe, 5.77 electrons, majority 0.99 × 5 and minority 0.27 × 2, 0.08 × 3.", "Band gap: U and V give 3.19 eV, the same U alone gives 3.01 eV, and plain PBEsol gives 0.51 eV.", "Moments within atomic spheres, with U and V, with the same U alone and with neither, in turn: Fe 3.88, 3.93 and 3.49 μB.", "Within 0.3 eV of the k-mesh's band edges, the valence band is 79% O p and 13% Fe d, and the conduction band 86% Fe d and 7% O p. Here d is counted on the 2+ ions' orbitals. So large a U sinks the filled d levels too far: the top came out mostly O p even in oxides whose real top is a 3d shell's, such as LiCoO₂, so this can't show whether the real top is d or p."]}, "run_times": {"this_calculation": ["PBEsol+U+V self-consistent Hubbard parameters by DFPT with ground states and bands (20 atoms, 8 k-points, 4-point q-mesh, spin-polarised): 4.2 min on 32 vCPUs (AMD EPYC)."]}}